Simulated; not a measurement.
{"formula": "Ti6CrGa5", "space_group": "Immm", "property": "Bader charges", "method": {"name": "r²SCAN, with Bader's analysis of the density", "program": "our DFT code", "known_error": "In our tests on over 100 crystals, our DFT code's and VASP's mean charges of an element differed by 0.01 e in the median, and by about 0.3 e at most, in perchlorates, where our DFT code's match a calculation with all the electrons."}, "notes": ["Sites are numbered by element in the order of the structure's list, and are given only where an element's atoms differ by 0.05 e or more.", "A Bader charge is not an oxidation state: in a salt it's usually smaller, and in an alloy it also counts how the atoms share the space.", "Our own script averages the atoms' charges, and gives any maximum of the density on a bond between two like atoms of a non-metal or metalloid to those atoms.", "Electrons between the atoms, as in an electride, count as an atom's unless the density has a maximum there.", "The remaining notes are on the crystal's structure and ground state.", "r²SCAN puts the magnetic metals Cr, Fe and Co too low in energy beside many of their compounds, so one that has been made can seem unstable, most of all where that element is among its competing phases.", "r²SCAN can give a metal moments that are too large, or that the real one lacks, and can choose the wrong order."], "caution": "The crystal's structure or ground state is in some doubt; see the notes after the results.", "structure": {"cell": {"a": 3.961, "b": 7.871, "c": 12.009}, "sites": [["Ti", "4g", 0, 0.2453, 0], ["Ti", "8l", 0, 0.253, 0.334], ["Cr", "2b", 0, 0.5, 0.5], ["Ga", "2c", 0.5, 0.5, 0], ["Ga", "4i", 0, 0, 0.1618], ["Ga", "4j", 0.5, 0, 0.3349]], "relaxed_in": "r²SCAN", "starting_structure": "a calculated one from the Alexandria database"}, "values": {"mean_charges_e": {"Ti": 0.97, "Cr": -0.45, "Ga": -1.08}, "charges_of_unlike_sites_e": {"Ga1": -0.98, "Ga2": -1.18, "Ga3": -1.03}, "mean_basin_volumes_Å3": {"Ti": 12.0, "Cr": 16.5, "Ga": 19.7}}, "ground_state": {"method": "r²SCAN", "program": "our DFT code", "energy_above_hull_meV_per_atom": 51, "magnetic_order": "ferrimagnetic", "kind_of_order_is_decided_in_this_method": false}, "notes_on_the_results": {"notes": ["The remaining notes are on the crystal's structure and ground state.", "The magnetic order is undecided, since the lowest states are too close to rank with confidence."]}, "run_times": {"this_property": ["Our DFT code, r²SCAN single point with Bader charges (12 atoms, 640 k-points, spin-polarised): 75 s on 16 vCPUs (AMD EPYC)."]}}